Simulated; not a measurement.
{"series": "The ions of Rh(acac)L (L neutral), in the gas", "what_changes": "the ligand L", "about": "These values are gathered from the members' own records, and the series may have further members that aren't given here. A pair of members is compared in the methods that have both. The methods disagree on it if two put it in opposite orders, each by more than any stated margin, and it's otherwise too close to tell if one is within that margin. Signs are counted likewise. A percentage is null where the mean size is within the margin. Agreement between methods doesn't show that they're right.", "quantities": [{"quantity": "the vertical ionisation energy, in eV", "methods_and_checks": ["Single points in PySCF, in a triple-zeta basis with diffuse functions (quadruple zeta for CCSD(T)), on ωB97X-D3(BJ) structures, with a shared spin–orbit shift and, unless the value is vertical, zero-point energy. A member may never have been made. The check that follows covers only the members that are marked as within it. On 24 measured vertical ionisation energies of transition metals' compounds (d⁰ and d¹⁰ halides and oxides, metallocenes and two carbonyls), ωB97M-V is off by a mean of 0.22 eV (2.3%), which passes the limit of 5% that was set beforehand, as do its trends."], "members": [{"member": "Rh(acac)(cod) (L = cod, 1,5-cyclooctadiene)", "ωB97M-V": 7.08, "PBE0-D3(BJ)": 6.95, "r²SCAN-D4": 6.93, "B2GP-PLYP-D3(BJ)": 7.33}, {"member": "Rh(acac)(chd) (L = chd, 1,3-cyclohexadiene)", "ωB97M-V": 7.26, "PBE0-D3(BJ)": 7.13, "r²SCAN-D4": 7.09, "B2GP-PLYP-D3(BJ)": 7.48}, {"member": "Rh(acac)(C4H6) (L = C4H6, butadiene)", "ωB97M-V": 7.45, "PBE0-D3(BJ)": 7.32, "r²SCAN-D4": 7.26, "B2GP-PLYP-D3(BJ)": 7.65}, {"member": "Rh(acac)(C2H4) (L = C2H4, ethylene)", "ωB97M-V": 7.21, "PBE0-D3(BJ)": 7.06, "r²SCAN-D4": 6.99, "B2GP-PLYP-D3(BJ)": 7.31}, {"member": "Rh(acac)(CO) (L = CO, carbonyl)", "ωB97M-V": 7.68, "PBE0-D3(BJ)": 7.58, "r²SCAN-D4": 7.53, "B2GP-PLYP-D3(BJ)": 7.82}], "agreement": {"margin": 0.05, "all methods": {"on_each_member's_sign": {"agree": 5, "disagree": 0}, "on_each_pair's_order": {"agree": 8, "disagree": 0, "too_close_to_tell": 2}}, "PBE0-D3(BJ) against ωB97M-V": {"on_each_member's_sign": {"agree": 5, "disagree": 0}, "on_each_pair's_order": {"agree": 9, "disagree": 0, "too_close_to_tell": 1}, "mean_difference": -0.128, "mean_absolute_difference_as_percent_of_the_mean_size": 1.7, "mean_absolute_difference_in_changes_between_members_as_percent_of_their_mean_size": 6.9}, "r²SCAN-D4 against ωB97M-V": {"on_each_member's_sign": {"agree": 5, "disagree": 0}, "on_each_pair's_order": {"agree": 9, "disagree": 0, "too_close_to_tell": 1}, "mean_difference": -0.176, "mean_absolute_difference_as_percent_of_the_mean_size": 2.4, "mean_absolute_difference_in_changes_between_members_as_percent_of_their_mean_size": 12.5}, "B2GP-PLYP-D3(BJ) against ωB97M-V": {"on_each_member's_sign": {"agree": 5, "disagree": 0}, "on_each_pair's_order": {"agree": 8, "disagree": 0, "too_close_to_tell": 2}, "mean_difference": 0.182, "mean_absolute_difference_as_percent_of_the_mean_size": 2.5, "mean_absolute_difference_in_changes_between_members_as_percent_of_their_mean_size": 26.4}}}, {"quantity": "the adiabatic ionisation energy, in eV", "methods_and_checks": ["Single points in PySCF, in a triple-zeta basis with diffuse functions (quadruple zeta for CCSD(T)), on ωB97X-D3(BJ) structures, with a shared spin–orbit shift and, unless the value is vertical, zero-point energy. A member may never have been made. Each ion has the lowest form that any start reached. Other isomers weren't searched for, and may lie lower. The check that follows covers only the members that are marked as within it. On 23 measured adiabatic ionisation energies of transition metals' compounds (small oxides, carbonyls, Cp compounds and three monofluorides), ωB97M-V is off by a mean of 0.22 eV (2.9%), which passes the limit of 5% that was set beforehand, as do its trends."], "members": [{"member": "Rh(acac)(cod) (L = cod, 1,5-cyclooctadiene)", "ωB97M-V": 6.83, "PBE0-D3(BJ)": 6.78, "r²SCAN-D4": 6.8, "B2GP-PLYP-D3(BJ)": 7.17}, {"member": "Rh(acac)(chd) (L = chd, 1,3-cyclohexadiene)", "ωB97M-V": 6.96, "PBE0-D3(BJ)": 6.89, "r²SCAN-D4": 6.88, "B2GP-PLYP-D3(BJ)": 7.29}, {"member": "Rh(acac)(C4H6) (L = C4H6, butadiene)", "ωB97M-V": 7.17, "PBE0-D3(BJ)": 7.1, "r²SCAN-D4": 7.08, "B2GP-PLYP-D3(BJ)": 7.47}, {"member": "Rh(acac)(C2H4) (L = C2H4, ethylene)", "ωB97M-V": 7.01, "PBE0-D3(BJ)": 6.93, "r²SCAN-D4": 6.9, "B2GP-PLYP-D3(BJ)": 7.16}, {"member": "Rh(acac)(CO) (L = CO, carbonyl)", "ωB97M-V": 7.45, "PBE0-D3(BJ)": 7.45, "r²SCAN-D4": 7.48, "B2GP-PLYP-D3(BJ)": 7.68}], "agreement": {"margin": 0.05, "all methods": {"on_each_member's_sign": {"agree": 5, "disagree": 0}, "on_each_pair's_order": {"agree": 8, "disagree": 0, "too_close_to_tell": 2}}, "PBE0-D3(BJ) against ωB97M-V": {"on_each_member's_sign": {"agree": 5, "disagree": 0}, "on_each_pair's_order": {"agree": 9, "disagree": 0, "too_close_to_tell": 1}, "mean_difference": -0.054, "mean_absolute_difference_as_percent_of_the_mean_size": 0.8, "mean_absolute_difference_in_changes_between_members_as_percent_of_their_mean_size": 12.4}, "r²SCAN-D4 against ωB97M-V": {"on_each_member's_sign": {"agree": 5, "disagree": 0}, "on_each_pair's_order": {"agree": 9, "disagree": 0, "too_close_to_tell": 1}, "mean_difference": -0.056, "mean_absolute_difference_as_percent_of_the_mean_size": 1.0, "mean_absolute_difference_in_changes_between_members_as_percent_of_their_mean_size": 23.4}, "B2GP-PLYP-D3(BJ) against ωB97M-V": {"on_each_member's_sign": {"agree": 5, "disagree": 0}, "on_each_pair's_order": {"agree": 8, "disagree": 0, "too_close_to_tell": 2}, "mean_difference": 0.27, "mean_absolute_difference_as_percent_of_the_mean_size": 3.8, "mean_absolute_difference_in_changes_between_members_as_percent_of_their_mean_size": 33.1}}}, {"quantity": "the adiabatic electron affinity, in eV", "methods_and_checks": ["Single points in PySCF, in a triple-zeta basis with diffuse functions (quadruple zeta for CCSD(T)), on ωB97X-D3(BJ) structures, with a shared spin–orbit shift and, unless the value is vertical, zero-point energy. A member may never have been made. Each ion has the lowest form that any start reached. Other isomers weren't searched for, and may lie lower. The check that follows covers only the members that are marked as within it. On 36 measured adiabatic electron affinities of transition metals' compounds (mostly oxides and carbonyls, with only two halides), ωB97M-V is off by a mean of 0.20 eV (9.8%), which passes the limit of 12% that was set beforehand, as do its trends."], "members": [{"member": "Rh(acac)(cod) (L = cod, 1,5-cyclooctadiene)", "note": "In ωB97M-V the anion lies above the neutral and a free electron, so it's at best metastable.", "ωB97M-V": -0.08, "PBE0-D3(BJ)": -0.08, "r²SCAN-D4": -0.01, "B2GP-PLYP-D3(BJ)": -0.04}, {"member": "Rh(acac)(chd) (L = chd, 1,3-cyclohexadiene)", "ωB97M-V": 0.17, "PBE0-D3(BJ)": 0.14, "r²SCAN-D4": 0.19, "B2GP-PLYP-D3(BJ)": 0.0}, {"member": "Rh(acac)(C4H6) (L = C4H6, butadiene)", "ωB97M-V": 0.29, "PBE0-D3(BJ)": 0.25, "r²SCAN-D4": 0.3, "B2GP-PLYP-D3(BJ)": 0.1}, {"member": "Rh(acac)(C2H4) (L = C2H4, ethylene)", "ωB97M-V": 1.05, "PBE0-D3(BJ)": 1.02, "r²SCAN-D4": 1.0, "B2GP-PLYP-D3(BJ)": 0.96}, {"member": "Rh(acac)(CO) (L = CO, carbonyl)", "ωB97M-V": 1.44, "PBE0-D3(BJ)": 1.5, "r²SCAN-D4": 1.6, "B2GP-PLYP-D3(BJ)": 1.78}], "agreement": {"margin": 0.05, "all methods": {"on_each_member's_sign": {"agree": 3, "disagree": 0, "too_close_to_tell": 2}, "on_each_pair's_order": {"agree": 9, "disagree": 0, "too_close_to_tell": 1}}, "PBE0-D3(BJ) against ωB97M-V": {"on_each_member's_sign": {"agree": 5, "disagree": 0}, "on_each_pair's_order": {"agree": 10, "disagree": 0}, "mean_difference": -0.008, "mean_absolute_difference_as_percent_of_the_mean_size": 5.3, "mean_absolute_difference_in_changes_between_members_as_percent_of_their_mean_size": 5.9}, "r²SCAN-D4 against ωB97M-V": {"on_each_member's_sign": {"agree": 4, "disagree": 0, "too_close_to_tell": 1}, "on_each_pair's_order": {"agree": 10, "disagree": 0}, "mean_difference": 0.042, "mean_absolute_difference_as_percent_of_the_mean_size": 10.2, "mean_absolute_difference_in_changes_between_members_as_percent_of_their_mean_size": 12.2}, "B2GP-PLYP-D3(BJ) against ωB97M-V": {"on_each_member's_sign": {"agree": 3, "disagree": 0, "too_close_to_tell": 2}, "on_each_pair's_order": {"agree": 9, "disagree": 0, "too_close_to_tell": 1}, "mean_difference": -0.014, "mean_absolute_difference_as_percent_of_the_mean_size": 27.4, "mean_absolute_difference_in_changes_between_members_as_percent_of_their_mean_size": 32.4}}}, {"quantity": "the peak of the total cross section for ionisation by electrons, in Å²", "methods_and_checks": ["The binary-encounter-Bethe (BEB) model, on PySCF's Hartree–Fock orbitals with its threshold moved to DFT's ionisation energy, or on G₀W₀'s levels from ωB97X-D3(BJ). Both have core potentials beyond Ne. On 1 measured peak cross section of a transition metal's compound, BEB on Hartree–Fock's levels is off by 0.30 Å² (2.0%), but that is too few to judge."], "members": [{"member": "Rh(acac)(cod) (L = cod, 1,5-cyclooctadiene)", "BEB on Hartree–Fock's levels": 38.9, "BEB on G₀W₀'s levels": 46.3}, {"member": "Rh(acac)(chd) (L = chd, 1,3-cyclohexadiene)", "BEB on Hartree–Fock's levels": 33.6, "BEB on G₀W₀'s levels": 39.8}, {"member": "Rh(acac)(C4H6) (L = C4H6, butadiene)", "BEB on Hartree–Fock's levels": 29.1, "BEB on G₀W₀'s levels": 34.5}, {"member": "Rh(acac)(C2H4) (L = C2H4, ethylene)", "BEB on Hartree–Fock's levels": 25.2, "BEB on G₀W₀'s levels": 30.1}, {"member": "Rh(acac)(CO) (L = CO, carbonyl)", "BEB on Hartree–Fock's levels": 22.0, "BEB on G₀W₀'s levels": 26.2}], "agreement": {"BEB on G₀W₀'s levels against BEB on Hartree–Fock's levels": {"on_each_member's_sign": {"agree": 5, "disagree": 0}, "on_each_pair's_order": {"agree": 10, "disagree": 0}, "mean_difference": 5.62, "mean_absolute_difference_as_percent_of_the_mean_size": 18.9, "mean_absolute_difference_in_changes_between_members_as_percent_of_their_mean_size": 18.2}}}, {"quantity": "the mean static electronic polarisability, in Å³", "methods_and_checks": ["ωB97M-V without its VV10 term, in PySCF, with all electrons in x2c-TZVPPall and diffuse functions. The polarisability is the electronic part alone, from the dipole in small static fields. The check that follows covers only the members that are marked as within it. On 16 measured polarisabilities (of hydrides, halides, three metallocenes and OsO4), ωB97M-V is off by a mean of 0.31 Å³ (3.6%), which passes the limit of 6% that was set beforehand, as do its trends."], "members": [{"member": "Rh(acac)(cod) (L = cod, 1,5-cyclooctadiene)", "ωB97M-V": 28.9}, {"member": "Rh(acac)(chd) (L = chd, 1,3-cyclohexadiene)", "ωB97M-V": 25.6}, {"member": "Rh(acac)(C4H6) (L = C4H6, butadiene)", "ωB97M-V": 22.7}, {"member": "Rh(acac)(C2H4) (L = C2H4, ethylene)", "ωB97M-V": 19.8}, {"member": "Rh(acac)(CO) (L = CO, carbonyl)", "ωB97M-V": 18.2}]}]}